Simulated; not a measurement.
{"formula": "Tl4PdP2S8", "space_group": "P-1", "property": "Bader charges", "method": {"name": "r²SCAN+rVV10, with Bader's analysis of the density", "program": "our DFT code", "known_error": "In our tests on over 100 crystals, our DFT code's and VASP's mean charges of an element differed by 0.01 e in the median, and by about 0.3 e at most, in perchlorates, where our DFT code's match a calculation with all the electrons."}, "notes": ["Sites are numbered by element in the order of the structure's list, and are given only where an element's atoms differ by 0.05 e or more.", "A Bader charge is not an oxidation state: in a salt it's usually smaller, and in an alloy it also counts how the atoms share the space.", "Our own script averages the atoms' charges, and gives any maximum of the density on a bond between two like atoms of a non-metal or metalloid to those atoms.", "The values leave out spin–orbit coupling.", "The remaining notes are on the crystal's structure and ground state.", "The gap in r²SCAN+rVV10 is typically 20 to 30% too narrow, by our tests."], "caution": "The crystal's structure or ground state is in some doubt; see the notes after the results.", "values": {"mean_charges_e": {"Tl": 0.64, "Pd": 0.34, "P": 1.59, "S": -0.76}, "charges_of_unlike_sites_e": {"S1": -0.64, "S2": -0.83, "S3": -0.92, "S4": -0.65}, "mean_basin_volumes_Å3": {"Tl": 29.5, "Pd": 17.6, "P": 10.1, "S": 26.9}}, "structure": {"cell": {"a": 6.143, "b": 6.866, "c": 8.979, "alpha": 83.56, "beta": 80.85, "gamma": 85.52}, "sites": [["Tl", "2i", 0.2361, 0.3187, 0.136], ["Tl", "2i", 0.2407, 0.8116, 0.5318], ["Pd", "1a", 0, 0, 0], ["P", "2i", 0.1922, 0.2881, 0.7331], ["S", "2i", 0.1353, 0.774, 0.1863], ["S", "2i", 0.2676, 0.5299, 0.8221], ["S", "2i", 0.2627, 0.321, 0.506], ["S", "2i", 0.3365, 0.0345, 0.8347]], "relaxed_in": "r²SCAN+rVV10", "starting_structure": "a calculated one from the Open Quantum Materials Database"}, "ground_state": {"method": "r²SCAN+rVV10", "program": "our DFT code", "energy_above_hull_meV_per_atom": 0, "magnetic_order": "none"}, "notes_on_the_results": {"notes": ["The remaining notes are on the crystal's structure and ground state.", "The crystal's relaxation moved far from the starting structure."]}, "run_times": {"this_property": ["Our DFT code, r²SCAN+rVV10 single point with Bader charges (15 atoms, 120 k-points): 23 s on 16 vCPUs (Intel Xeon)."]}}